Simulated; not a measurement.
{"material": "Mo on c-BN(001)", "family": "contacts to nitride semiconductors", "design": {"semiconductor": "c-BN", "face": "(001)", "contact": "Mo"}, "name": "Mo on c-BN(001)", "semiconductor": "c-BN", "semiconductor_face": "(001)", "contact": "Mo", "contact_structure": "bcc", "contact_space_group": "Im-3m", "spin": "none, so any magnetic order is left out", "terminating_element": null, "segregated_element": null, "method": "Periodic cells of alternating semiconductor and contact, each with two interfaces and its own orientation of the contact, which takes the strain. The learned potential PET-MAD chose each cell's endings and arrangement. Our DFT code then relaxed all but the semiconductor's middle in r²SCAN (PAW, 480 eV). A barrier joins r²SCAN's Fermi level to the bulk's HSE06 band edges through the electrostatic potential in that middle, with spin–orbit coupling in the valence edge. It and the interface energy are means of the cell's two interfaces. The interface energy is against the bulk semiconductor and the strained contact, whose strain energy is the learned potential's, at the chemical potentials given, which are in the middle of any range that is left free, and against the pure element for any added atoms. That with no reservoir has each cell at the potentials that favour it least, of those that the two crystals allow. A relaxation has settled once its forces are under 0.12 eV/Å and the next step promises under 0.03 eV, or once they are under 0.35 eV/Å and two steps have gained under 0.03 eV.", "check_against_measurements": {"summary": "This method failed its comparison with measurements on such contacts. Against published electron barriers of 13 contacts on GaN and AlN, it was 1.16 eV off (root mean square), though studies of n-type and p-type layers differ by more than that among themselves. Within one study, the difference between two contacts was 1.00 eV off, which is worse than the 0.42 eV of predicting none. AlGaN₂, BN, most compounds and interface energies are unchecked. That comparison came before the search was made to favour stoichiometric faces, and a rerun of most of its cases was still worse than predicting none. The calculated gaps of GaN and AlN are 3.15 and 5.61 eV, against a measured 3.43 (Liu et al., MRS Proceedings) and 6.02 (Physical Review B 82, 075208, 2010). So these values are this method's, and aren't known to be a real contact's.", "properties": {}}, "notes": ["every interface is clean and at 0 K; the search lets the outer 3 to 4 Å of each crystal mix, which for a reactive metal can take up most or all of the contact, as that may be only 11 Å thick", "the search is short and can miss the lowest arrangement, and the barriers have no image lowering or band bending", "the k-mesh is shifted to leave out the zone's centre, so states at a band's very edge aren't sampled; a negative barrier means that the Fermi level lies in the band, and its size is rough", "VASP supplied the band edges' small steps from the k-mesh to the true extrema, and the spin–orbit shift", "in choosing the cells, any more or less N than a stoichiometric face has was priced at whichever end of the semiconductor's range of chemical potentials favours it least"], "electron_barrier_eV": 3.36, "hole_barrier_eV": 2.43, "hse06_band_gap_eV": 5.78, "interface_energy_J_per_m2": 4.62, "interface_energy_with_no_reservoir_J_per_m2": 4.62, "values_are": "means over the cells", "cells_without_a_result": 0, "barrier_standard_error_eV": 0.28, "barrier_standard_error_is": "from these cells' scatter", "chemical_potentials_against_the_elements_eV": {"B": -1.32, "N": -1.32, "Mo": 0.0}, "cells": [{"contact_face": "(100)", "contact_strains_percent": [2.6, 2.6], "area_angstrom2": 52.2, "formula": "B80Mo45N80", "electron_barrier_eV": 3.63, "hole_barrier_eV": 2.15, "interface_energy_J_per_m2": 4.8, "rough_electron_barriers_at_the_semiconductors_upper_and_lower_faces_from_the_field_in_its_middle_eV": [3.74, 3.53], "k_mesh": [4, 4, 1], "largest_force_eV_per_angstrom": 0.192, "relaxation_settled": true, "thickest_mixed_layer_angstrom": 0.0, "contact_atoms": 45, "contact_atoms_over_3.6_angstrom_from_the_semiconductors": 25, "structure_from_the_learned_potential": {"lattice_angstrom": [[5.11, 5.11, 0.0], [-5.11, 5.11, 0.0], [2.269, -1.761, 32.197]], "species": ["Mo", "Mo", "Mo", "Mo", "Mo", "Mo", "Mo", "Mo", "Mo", "Mo", "Mo", "Mo", "Mo", "Mo", "Mo", "B", "B", "B", "B", "N", "N", "N", "N", "N", "N", "N", "N", "B", "B", "B", "B", "B", "B", "B", "B", "N", "N", "N", "N", "N", "N", "N", "N", "B", "B", "B", "B", "B", "B", "B", "B", "N", "N", "N", "N", "N", "N", "N", "N", "B", "B", "B", "B", "B", "B", "B", "B", "N", "N", "N", "N", "N", "N", "N", "N", "B", "B", "B", "B", "B", "B", "B", "B", "N", "N", "N", "N", "N", "N", "N", "N", "B", "B", "B", "B", "B", "B", "B", "B", "N", "N", "N", "N", "N", "N", "N", "N", "B", "B", "B", "B", "B", "B", "B", "B", "N", "N", "N", "N", "N", "N", "N", "N", "B", "B", "B", "B", "B", "B", "B", "B", "N", "N", "N", "N", "N", "N", "N", "N", "B", "B", "B", "B", "B", "B", "B", "B", "N", "N", "N", "N", "N", "N", "N", "N", "B", "B", "B", "B", "B", "B", "B", "B", "N", "N", "N", "N", "N", "N", "N", "N", "B", "B", "B", "B", "Mo", "Mo", "Mo", "Mo", "Mo", "Mo", "Mo", "Mo", "Mo", "Mo", "Mo", "Mo", "Mo", "Mo", "Mo", "Mo", "Mo", "Mo", "Mo", "Mo", "Mo", "Mo", "Mo", "Mo", "Mo", "Mo", "Mo", "Mo", "Mo", "Mo"], "cartesian_positions_angstrom": [[-2.544, 7.671, -13.025], [0.502, 6.65, -12.972], [-0.48, 3.582, -12.972], [-3.556, 4.609, -12.971], [3.578, 5.625, -12.973], [2.566, 7.668, -11.532], [-1.503, 5.702, -11.398], [1.522, 4.539, -11.403], [0.551, 1.528, -11.374], [-0.526, 8.71, -11.373], [2.56, 2.565, -10.065], [-0.885, 3.766, -9.806], [0.904, 6.475, -9.806], [-3.812, 4.091, -9.775], [3.833, 6.14, -9.777], [1.2, 3.991, -8.956], [-1.185, 6.247, -8.96], [-1.031, 8.937, -8.934], [1.039, 1.3, -8.936], [-1.268, 2.5, -8.161], [1.281, 7.739, -8.162], [1.308, 2.612, -8.154], [-1.289, 7.626, -8.151], [1.283, 5.133, -8.061], [-1.265, 5.11, -8.064], [3.86, 4.994, -8.033], [-3.848, 5.242, -8.037], [-2.55, 2.562, -7.304], [-0.058, 2.556, -7.224], [0.077, 7.674, -7.222], [2.565, 5.116, -7.202], [-2.549, 5.117, -7.208], [0.008, 5.116, -7.177], [-2.546, 7.668, -7.175], [5.119, 5.119, -7.161], [2.568, 6.398, -6.322], [-2.552, 3.836, -6.323], [-0.008, 3.825, -6.308], [0.013, 6.404, -6.306], [0.0, 1.295, -6.296], [2.555, 3.828, -6.297], [-2.541, 6.4, -6.293], [0.01, 8.94, -6.299], [1.295, 6.395, -5.408], [-1.283, 3.837, -5.406], [-1.276, 1.294, -5.403], [1.276, 3.824, -5.402], [1.292, 8.935, -5.404], [-1.271, 8.941, -5.395], [1.283, 1.282, -5.395], [-1.263, 6.402, -5.394], [1.281, 5.108, -4.515], [-3.829, 5.11, -4.513], [-1.274, 5.116, -4.516], [3.838, 5.115, -4.516], [-1.271, 7.673, -4.497], [1.288, 7.666, -4.5], [-1.278, 2.566, -4.498], [1.279, 2.556, -4.498], [5.116, 5.109, -3.609], [0.004, 2.555, -3.597], [-2.551, 2.556, -3.598], [-2.55, 5.109, -3.613], [2.561, 2.554, -3.598], [2.563, 5.11, -3.611], [0.0, 5.114, -3.612], [0.008, 7.663, -3.6], [0.0, 1.278, -2.71], [0.0, 3.832, -2.71], [-2.555, 3.832, -2.71], [-2.555, 6.387, -2.71], [2.555, 3.832, -2.71], [2.555, 6.387, -2.71], [0.0, 6.387, -2.71], [0.0, 8.942, -2.71], [-3.832, 3.832, -1.807], [1.278, 1.278, -1.807], [3.832, 6.387, -1.807], [-1.278, 3.832, -1.807], [-1.278, 6.387, -1.807], [3.832, 3.832, -1.807], [1.278, 3.832, -1.807], [1.278, 6.387, -1.807], [-3.832, 5.11, -0.903], [1.278, 2.555, -0.903], [-1.278, 2.555, -0.903], [-1.278, 5.11, -0.903], [-1.278, 7.665, -0.903], [3.832, 5.11, -0.903], [1.278, 5.11, -0.903], [1.278, 7.665, -0.903], [-2.555, 2.555, 0.0], [-2.555, 5.11, 0.0], [5.11, 5.11, 0.0], [0.0, 2.555, 0.0], [0.0, 5.11, 0.0], [0.0, 7.665, 0.0], [2.555, 2.555, 0.0], [2.555, 5.11, 0.0], [-2.555, 3.832, 0.903], [-2.555, 6.387, 0.903], [0.0, 1.278, 0.903], [0.0, 3.832, 0.903], [0.0, 6.387, 0.903], [0.0, 8.942, 0.903], [2.555, 3.832, 0.903], [2.555, 6.387, 0.903], [3.832, 6.387, 1.807], [-1.278, 3.832, 1.807], [-3.832, 3.832, 1.807], [1.278, 1.278, 1.807], [1.278, 3.832, 1.807], [1.278, 6.387, 1.807], [-1.278, 6.387, 1.807], [3.832, 3.832, 1.807], [-1.278, 2.555, 2.71], [-1.278, 5.11, 2.71], [-3.832, 5.11, 2.71], [1.278, 2.555, 2.71], [1.278, 5.11, 2.71], [1.278, 7.665, 2.71], [-1.278, 7.665, 2.71], [3.832, 5.11, 2.71], [5.111, 5.111, 3.611], [-0.0, 2.555, 3.614], [2.555, 7.667, 3.61], [-2.553, 5.103, 3.609], [2.556, 2.557, 3.61], [2.555, 5.112, 3.604], [0.0, 5.113, 3.612], [0.004, 7.664, 3.613], [2.548, 3.842, 4.513], [2.548, 6.388, 4.517], [-2.559, 6.38, 4.51], [0.0, 1.276, 4.519], [-2.553, 3.827, 4.515], [0.006, 8.939, 4.513], [0.002, 6.387, 4.52], [-0.005, 3.839, 4.512], [3.838, 3.836, 5.392], [-3.829, 6.373, 5.401], [1.266, 3.845, 5.401], [3.828, 6.395, 5.411], [-1.282, 6.38, 5.408], [1.274, 6.385, 5.427], [-3.818, 3.819, 5.416], [-1.283, 3.831, 5.418], [1.27, 2.566, 6.273], [-1.29, 7.674, 6.288], [3.827, 5.106, 6.285], [-3.813, 5.09, 6.312], [-1.292, 2.563, 6.322], [1.262, 5.118, 6.334], [1.288, 7.65, 6.339], [-1.297, 5.1, 6.328], [2.523, 2.54, 7.151], [0.007, 2.554, 7.174], [2.56, 5.125, 7.2], [-5.085, 5.106, 7.188], [0.019, 7.662, 7.216], [-0.046, 5.12, 7.254], [-2.56, 5.1, 7.296], [2.538, 7.664, 7.304], [0.08, 1.283, 8.04], [-0.074, 8.943, 8.062], [-2.554, 6.45, 8.086], [-0.002, 3.814, 8.11], [2.508, 3.857, 8.133], [2.701, 6.335, 8.133], [-0.094, 6.412, 8.13], [-2.606, 3.814, 8.201], [-1.09, 1.253, 8.847], [-1.372, 6.831, 8.891], [-1.286, 8.662, 8.903], [1.187, 3.729, 8.976], [-1.344, 3.304, 9.815], [1.092, 8.998, 9.813], [1.373, 1.533, 9.834], [2.672, 5.157, 10.017], [0.034, 5.694, 10.079], [-1.273, 7.878, 11.093], [-0.416, 0.796, 11.416], [0.872, 3.713, 11.45], [-2.248, 4.96, 11.506], [1.74, 7.06, 11.528], [0.718, 8.987, 12.969], [1.79, 1.808, 12.97], [-1.289, 2.848, 13.009], [2.808, 4.866, 13.005], [-0.273, 5.915, 13.029], [0.755, 3.86, 14.54], [-0.269, 0.793, 14.523], [-1.294, 7.954, 14.479], [-2.323, 4.893, 14.56], [1.773, 6.926, 14.567], [-0.274, 5.907, 16.108], [-1.297, 2.839, 16.108], [2.801, 4.889, 16.104], [1.767, 1.819, 16.099], [0.752, 8.976, 16.097], [-1.291, 7.952, 17.654], [-2.313, 4.889, 17.679], [1.766, 6.928, 17.681], [0.747, 3.869, 17.668], [-0.27, 0.799, 17.626]]}, "structure_relaxed_in_r2scan": {"lattice_angstrom": [[5.11, 5.11, 0.0], [-5.11, 5.11, 0.0], [2.298, -1.789, 32.124]], "species": ["Mo", "Mo", "Mo", "Mo", "Mo", "Mo", "Mo", "Mo", "Mo", "Mo", "Mo", "Mo", "Mo", "Mo", "Mo", "B", "B", "B", "B", "N", "N", "N", "N", "N", "N", "N", "N", "B", "B", "B", "B", "B", "B", "B", "B", "N", "N", "N", "N", "N", "N", "N", "N", "B", "B", "B", "B", "B", "B", "B", "B", "N", "N", "N", "N", "N", "N", "N", "N", "B", "B", "B", "B", "B", "B", "B", "B", "N", "N", "N", "N", "N", "N", "N", "N", "B", "B", "B", "B", "B", "B", "B", "B", "N", "N", "N", "N", "N", "N", "N", "N", "B", "B", "B", "B", "B", "B", "B", "B", "N", "N", "N", "N", "N", "N", "N", "N", "B", "B", "B", "B", "B", "B", "B", "B", "N", "N", "N", "N", "N", "N", "N", "N", "B", "B", "B", "B", "B", "B", "B", "B", "N", "N", "N", "N", "N", "N", "N", "N", "B", "B", "B", "B", "B", "B", "B", "B", "N", "N", "N", "N", "N", "N", "N", "N", "B", "B", "B", "B", "B", "B", "B", "B", "N", "N", "N", "N", "N", "N", "N", "N", "B", "B", "B", "B", "Mo", "Mo", "Mo", "Mo", "Mo", "Mo", "Mo", "Mo", "Mo", "Mo", "Mo", "Mo", "Mo", "Mo", "Mo", "Mo", "Mo", "Mo", "Mo", "Mo", "Mo", "Mo", "Mo", "Mo", "Mo", "Mo", "Mo", "Mo", "Mo", "Mo"], "cartesian_positions_angstrom": [[-2.553, 7.658, -13.027], [0.489, 6.632, -12.956], [-0.488, 3.577, -12.96], [-3.568, 4.578, -12.968], [3.57, 5.627, -12.969], [2.549, 7.658, -11.501], [-1.526, 5.664, -11.4], [1.528, 4.54, -11.401], [0.53, 1.498, -11.342], [-0.525, 8.704, -11.346], [2.559, 2.549, -10.103], [-0.894, 3.74, -9.819], [0.901, 6.464, -9.813], [-3.789, 4.12, -9.792], [3.784, 6.085, -9.792], [1.216, 3.959, -8.958], [-1.224, 6.243, -8.961], [-1.078, 8.932, -8.936], [1.093, 1.277, -8.935], [-1.274, 2.479, -8.192], [1.28, 7.728, -8.187], [1.29, 2.581, -8.15], [-1.283, 7.628, -8.157], [1.284, 5.099, -8.083], [-1.278, 5.104, -8.086], [3.852, 4.981, -8.049], [-3.847, 5.227, -8.048], [-2.551, 2.547, -7.332], [-0.073, 2.546, -7.241], [0.074, 7.667, -7.243], [2.556, 5.107, -7.212], [-2.55, 5.105, -7.216], [0.002, 5.112, -7.208], [-2.55, 7.657, -7.18], [5.112, 5.112, -7.177], [2.556, 6.385, -6.335], [-2.557, 3.825, -6.344], [-0.011, 3.823, -6.328], [0.014, 6.397, -6.322], [-0.005, 1.288, -6.307], [2.551, 3.814, -6.308], [-2.55, 6.393, -6.303], [0.015, 8.931, -6.315], [1.289, 6.387, -5.425], [-1.289, 3.826, -5.433], [-1.287, 1.285, -5.421], [1.269, 3.822, -5.418], [1.292, 8.93, -5.424], [-1.271, 8.937, -5.415], [1.277, 1.281, -5.404], [-1.267, 6.397, -5.414], [1.28, 5.103, -4.521], [-3.829, 5.105, -4.519], [-1.277, 5.108, -4.525], [3.831, 5.106, -4.518], [-1.272, 7.668, -4.512], [1.284, 7.661, -4.518], [-1.284, 2.557, -4.516], [1.275, 2.555, -4.511], [5.112, 5.11, -3.615], [-0.003, 2.555, -3.611], [-2.556, 2.555, -3.612], [-2.553, 5.111, -3.614], [2.557, 2.555, -3.609], [2.555, 5.11, -3.612], [0.001, 5.11, -3.618], [0.006, 7.665, -3.611], [0.0, 1.278, -2.71], [0.0, 3.832, -2.71], [-2.555, 3.832, -2.71], [-2.555, 6.387, -2.71], [2.555, 3.832, -2.71], [2.555, 6.387, -2.71], [0.0, 6.387, -2.71], [0.0, 8.942, -2.71], [-3.832, 3.832, -1.807], [1.278, 1.278, -1.807], [3.832, 6.387, -1.807], [-1.278, 3.832, -1.807], [-1.278, 6.387, -1.807], [3.832, 3.832, -1.807], [1.278, 3.832, -1.807], [1.278, 6.387, -1.807], [-3.832, 5.11, -0.903], [1.278, 2.555, -0.903], [-1.278, 2.555, -0.903], [-1.278, 5.11, -0.903], [-1.278, 7.665, -0.903], [3.832, 5.11, -0.903], [1.278, 5.11, -0.903], [1.278, 7.665, -0.903], [-2.555, 2.555, 0.0], [-2.555, 5.11, 0.0], [5.11, 5.11, 0.0], [0.0, 2.555, 0.0], [0.0, 5.11, 0.0], [0.0, 7.665, 0.0], [2.555, 2.555, 0.0], [2.555, 5.11, 0.0], [-2.555, 3.832, 0.903], [-2.555, 6.387, 0.903], [0.0, 1.278, 0.903], [0.0, 3.832, 0.903], [0.0, 6.387, 0.903], [0.0, 8.942, 0.903], [2.555, 3.832, 0.903], [2.555, 6.387, 0.903], [3.832, 6.387, 1.807], [-1.278, 3.832, 1.807], [-3.832, 3.832, 1.807], [1.278, 1.278, 1.807], [1.278, 3.832, 1.807], [1.278, 6.387, 1.807], [-1.278, 6.387, 1.807], [3.832, 3.832, 1.807], [-1.278, 2.555, 2.71], [-1.278, 5.11, 2.71], [-3.832, 5.11, 2.71], [1.278, 2.555, 2.71], [1.278, 5.11, 2.71], [1.278, 7.665, 2.71], [-1.278, 7.665, 2.71], [3.832, 5.11, 2.71], [5.112, 5.108, 3.615], [-0.0, 2.555, 3.615], [2.555, 7.664, 3.614], [-2.555, 5.104, 3.612], [2.554, 2.56, 3.61], [2.554, 5.111, 3.61], [-0.001, 5.109, 3.616], [0.002, 7.669, 3.614], [2.551, 3.841, 4.511], [2.554, 6.388, 4.514], [-2.555, 6.384, 4.505], [-0.0, 1.278, 4.52], [-2.552, 3.826, 4.518], [0.01, 8.94, 4.519], [-0.001, 6.389, 4.518], [-0.002, 3.836, 4.519], [3.836, 3.833, 5.401], [-3.825, 6.376, 5.408], [1.273, 3.846, 5.414], [3.825, 6.393, 5.422], [-1.285, 6.38, 5.416], [1.279, 6.39, 5.428], [-3.817, 3.826, 5.43], [-1.282, 3.829, 5.432], [1.272, 2.566, 6.291], [-1.285, 7.667, 6.293], [3.839, 5.107, 6.293], [-3.812, 5.098, 6.322], [-1.286, 2.563, 6.339], [1.275, 5.128, 6.34], [1.288, 7.651, 6.343], [-1.285, 5.098, 6.334], [2.527, 2.54, 7.156], [0.011, 2.542, 7.198], [2.572, 5.137, 7.203], [-5.081, 5.094, 7.194], [0.019, 7.657, 7.219], [-0.032, 5.119, 7.253], [-2.554, 5.098, 7.282], [2.539, 7.664, 7.31], [0.082, 1.261, 8.06], [-0.072, 8.933, 8.052], [-2.529, 6.441, 8.075], [0.022, 3.814, 8.132], [2.532, 3.854, 8.12], [2.685, 6.346, 8.15], [-0.079, 6.401, 8.146], [-2.604, 3.831, 8.206], [-1.093, 1.254, 8.848], [-1.363, 6.808, 8.884], [-1.26, 8.705, 8.898], [1.221, 3.741, 8.966], [-1.377, 3.277, 9.794], [1.078, 8.995, 9.792], [1.448, 1.476, 9.835], [2.674, 5.181, 10.059], [-0.055, 5.548, 10.07], [-1.263, 7.843, 11.028], [-0.36, 0.754, 11.46], [0.937, 3.659, 11.428], [-2.296, 4.896, 11.527], [1.705, 7.01, 11.494], [0.734, 8.939, 12.946], [1.815, 1.772, 12.977], [-1.285, 2.816, 12.95], [2.837, 4.819, 12.987], [-0.266, 5.861, 12.974], [0.766, 3.801, 14.497], [-0.256, 0.744, 14.531], [-1.271, 7.907, 14.458], [-2.32, 4.843, 14.564], [1.797, 6.877, 14.533], [-0.254, 5.854, 16.043], [-1.278, 2.787, 16.054], [2.796, 4.838, 16.06], [1.796, 1.765, 16.066], [0.755, 8.935, 16.064], [-1.274, 7.884, 17.606], [-2.302, 4.846, 17.653], [1.781, 6.876, 17.64], [0.758, 3.829, 17.618], [-0.261, 0.744, 17.581]]}}, {"contact_face": "(110)", "contact_strains_percent": [-0.7, -6.4], "area_angstrom2": 39.2, "formula": "B54Mo36N54", "electron_barrier_eV": 3.08, "hole_barrier_eV": 2.7, "interface_energy_J_per_m2": 4.45, "rough_electron_barriers_at_the_semiconductors_upper_and_lower_faces_from_the_field_in_its_middle_eV": [3.56, 2.6], "k_mesh": [6, 4, 1], "largest_force_eV_per_angstrom": 0.332, "relaxation_settled": true, "thickest_mixed_layer_angstrom": 0.0, "contact_atoms": 36, "contact_atoms_over_3.6_angstrom_from_the_semiconductors": 24, "structure_from_the_learned_potential": {"lattice_angstrom": [[5.11, 0.0, 0.0], [0.0, 7.665, 0.0], [-0.156, 1.725, 30.688]], "species": ["Mo", "Mo", "Mo", "Mo", "Mo", "Mo", "Mo", "Mo", "Mo", "Mo", "Mo", "Mo", "N", "N", "N", "B", "B", "B", "B", "B", "B", "N", "N", "N", "N", "N", "N", "B", "B", "B", "B", "B", "B", "N", "N", "N", "N", "N", "N", "B", "B", "B", "B", "B", "B", "N", "N", "N", "N", "N", "N", "B", "B", "B", "B", "B", "B", "N", "N", "N", "N", "N", "N", "B", "B", "B", "B", "B", "B", "N", "N", "N", "N", "N", "N", "B", "B", "B", "B", "B", "B", "N", "N", "N", "N", "N", "N", "B", "B", "B", "B", "B", "B", "N", "N", "N", "N", "N", "N", "B", "B", "B", "B", "B", "B", "N", "N", "N", "N", "N", "N", "B", "B", "B", "B", "B", "B", "N", "N", "N", "Mo", "Mo", "Mo", "Mo", "Mo", "Mo", "Mo", "Mo", "Mo", "Mo", "Mo", "Mo", "Mo", "Mo", "Mo", "Mo", "Mo", "Mo", "Mo", "Mo", "Mo", "Mo", "Mo", "Mo"], "cartesian_positions_angstrom": [[1.468, 2.131, -11.855], [4.007, 2.142, -11.846], [2.314, 7.183, -11.827], [4.852, 7.192, -11.809], [0.576, 4.697, -11.792], [3.128, 4.689, -11.763], [0.72, 0.811, -9.745], [3.276, 0.859, -9.614], [4.918, 3.298, -9.567], [2.297, 3.347, -9.498], [1.373, 5.798, -9.273], [3.928, 5.796, -9.248], [3.724, 2.484, -8.1], [1.309, 7.545, -8.02], [3.861, 7.481, -7.985], [5.06, 5.161, -7.266], [2.597, 5.169, -7.264], [4.97, 2.55, -7.223], [0.021, 7.62, -7.181], [2.57, 7.618, -7.173], [2.671, 2.556, -7.114], [5.108, 3.85, -6.396], [2.549, 3.864, -6.359], [5.103, 1.291, -6.334], [2.536, 1.282, -6.304], [0.011, 6.358, -6.264], [2.559, 6.364, -6.263], [1.269, 3.845, -5.435], [3.844, 3.855, -5.418], [1.267, 1.287, -5.414], [3.836, 6.372, -5.38], [3.829, 1.28, -5.398], [1.28, 6.362, -5.376], [1.265, 2.566, -4.526], [3.835, 2.569, -4.529], [3.83, 7.671, -4.506], [1.278, 0.004, -4.503], [1.272, 5.091, -4.5], [3.838, 5.099, -4.51], [2.555, 0.007, -3.599], [2.549, 2.565, -3.615], [2.559, 5.095, -3.61], [5.11, 0.002, -3.602], [5.108, 2.566, -3.606], [5.106, 5.098, -3.604], [2.555, 1.278, -2.71], [2.555, 3.832, -2.71], [2.555, 6.387, -2.71], [5.11, 1.278, -2.71], [5.11, 3.832, -2.71], [5.11, 6.387, -2.71], [3.832, 6.387, -1.807], [3.832, 1.278, -1.807], [3.832, 3.832, -1.807], [1.278, 6.387, -1.807], [1.278, 1.278, -1.807], [1.278, 3.832, -1.807], [3.832, 7.665, -0.903], [3.832, 2.555, -0.903], [3.832, 5.11, -0.903], [1.278, 7.665, -0.903], [1.278, 2.555, -0.903], [1.278, 5.11, -0.903], [0.0, 5.11, 0.0], [0.0, 0.0, 0.0], [0.0, 2.555, 0.0], [2.555, 5.11, 0.0], [2.555, 0.0, 0.0], [2.555, 2.555, 0.0], [0.0, 6.387, 0.903], [0.0, 1.278, 0.903], [0.0, 3.832, 0.903], [2.555, 6.387, 0.903], [2.555, 1.278, 0.903], [2.555, 3.832, 0.903], [1.278, 3.832, 1.807], [1.278, 6.387, 1.807], [1.278, 1.278, 1.807], [3.832, 3.832, 1.807], [3.832, 6.387, 1.807], [3.832, 1.278, 1.807], [1.278, 5.11, 2.71], [1.278, 7.665, 2.71], [1.278, 2.555, 2.71], [3.832, 5.11, 2.71], [3.832, 7.665, 2.71], [3.832, 2.555, 2.71], [2.551, 2.554, 3.606], [2.561, 5.103, 3.605], [2.558, -0.004, 3.598], [0.005, 2.559, 3.619], [-0.003, 5.106, 3.618], [-0.001, 0.001, 3.608], [2.558, 6.383, 4.493], [2.552, 1.273, 4.496], [2.549, 3.828, 4.508], [5.107, 6.385, 4.515], [5.109, 1.28, 4.516], [0.004, 3.832, 4.542], [3.822, 6.394, 5.401], [3.82, 1.28, 5.4], [1.29, 6.389, 5.392], [1.286, 1.263, 5.399], [3.803, 3.822, 5.424], [1.306, 3.837, 5.434], [3.821, 0.025, 6.283], [1.289, 7.637, 6.284], [3.798, 5.101, 6.309], [1.311, 2.552, 6.309], [3.806, 2.534, 6.36], [1.296, 5.137, 6.352], [5.11, 7.66, 7.195], [2.54, 2.31, 7.219], [2.565, 5.356, 7.216], [2.554, 7.668, 7.22], [0.031, 2.552, 7.22], [5.078, 5.114, 7.224], [4.906, 6.395, 8.015], [0.197, 1.268, 8.011], [5.109, 3.831, 8.046], [2.08, 1.255, 9.238], [3.025, 6.409, 9.236], [1.304, 3.859, 9.684], [3.803, 3.804, 9.683], [4.618, 1.281, 9.861], [0.486, 6.38, 9.863], [0.44, 2.563, 11.95], [2.155, 5.113, 11.959], [4.674, 5.1, 11.953], [2.958, 2.552, 11.959], [1.293, 0.013, 12.002], [3.821, 7.652, 12.007], [1.28, 3.838, 14.26], [3.842, 3.833, 14.259], [2.998, 6.389, 14.274], [2.121, 1.284, 14.271], [0.441, 6.388, 14.272], [4.683, 1.281, 14.272], [2.138, 5.122, 16.566], [4.689, 5.122, 16.574], [3.838, 7.665, 16.559], [2.99, 2.548, 16.562], [1.28, 7.664, 16.58], [0.431, 2.551, 16.576]]}, "structure_relaxed_in_r2scan": {"lattice_angstrom": [[5.11, 0.0, 0.0], [0.0, 7.665, 0.0], [0.024, 1.777, 30.695]], "species": ["Mo", "Mo", "Mo", "Mo", "Mo", "Mo", "Mo", "Mo", "Mo", "Mo", "Mo", "Mo", "N", "N", "N", "B", "B", "B", "B", "B", "B", "N", "N", "N", "N", "N", "N", "B", "B", "B", "B", "B", "B", "N", "N", "N", "N", "N", "N", "B", "B", "B", "B", "B", "B", "N", "N", "N", "N", "N", "N", "B", "B", "B", "B", "B", "B", "N", "N", "N", "N", "N", "N", "B", "B", "B", "B", "B", "B", "N", "N", "N", "N", "N", "N", "B", "B", "B", "B", "B", "B", "N", "N", "N", "N", "N", "N", "B", "B", "B", "B", "B", "B", "N", "N", "N", "N", "N", "N", "B", "B", "B", "B", "B", "B", "N", "N", "N", "N", "N", "N", "B", "B", "B", "B", "B", "B", "N", "N", "N", "Mo", "Mo", "Mo", "Mo", "Mo", "Mo", "Mo", "Mo", "Mo", "Mo", "Mo", "Mo", "Mo", "Mo", "Mo", "Mo", "Mo", "Mo", "Mo", "Mo", "Mo", "Mo", "Mo", "Mo"], "cartesian_positions_angstrom": [[1.242, 2.045, -11.843], [3.786, 2.057, -11.863], [2.1, 7.128, -11.8], [4.646, 7.136, -11.795], [0.405, 4.612, -11.817], [2.945, 4.597, -11.773], [0.346, 0.651, -9.685], [2.887, 0.744, -9.589], [4.693, 3.255, -9.648], [2.093, 3.25, -9.489], [1.28, 5.735, -9.265], [3.86, 5.74, -9.246], [3.659, 2.485, -8.114], [1.368, 7.52, -8.059], [3.921, 7.494, -8.058], [5.073, 5.157, -7.256], [2.586, 5.145, -7.265], [4.982, 2.56, -7.244], [0.059, 7.629, -7.196], [2.617, 7.611, -7.182], [2.62, 2.545, -7.107], [5.09, 3.845, -6.384], [2.538, 3.852, -6.354], [5.12, 1.289, -6.35], [2.547, 1.267, -6.294], [0.033, 6.377, -6.285], [2.584, 6.359, -6.283], [1.262, 3.836, -5.44], [3.831, 3.846, -5.415], [1.269, 1.281, -5.41], [3.855, 6.373, -5.394], [3.844, 1.278, -5.402], [1.301, 6.373, -5.396], [1.275, 2.56, -4.528], [3.831, 2.558, -4.52], [3.84, 7.666, -4.511], [1.282, 0.001, -4.512], [1.279, 5.097, -4.513], [3.836, 5.102, -4.509], [2.557, 0.002, -3.608], [2.548, 2.561, -3.61], [2.561, 5.103, -3.604], [5.118, 0.003, -3.609], [5.114, 2.562, -3.612], [5.108, 5.101, -3.605], [2.555, 1.278, -2.71], [2.555, 3.832, -2.71], [2.555, 6.387, -2.71], [5.11, 1.278, -2.71], [5.11, 3.832, -2.71], [5.11, 6.387, -2.71], [3.832, 6.387, -1.807], [3.832, 1.278, -1.807], [3.832, 3.832, -1.807], [1.278, 6.387, -1.807], [1.278, 1.278, -1.807], [1.278, 3.832, -1.807], [3.832, 7.665, -0.903], [3.832, 2.555, -0.903], [3.832, 5.11, -0.903], [1.278, 7.665, -0.903], [1.278, 2.555, -0.903], [1.278, 5.11, -0.903], [0.0, 5.11, 0.0], [0.0, 0.0, 0.0], [0.0, 2.555, 0.0], [2.555, 5.11, 0.0], [2.555, 0.0, 0.0], [2.555, 2.555, 0.0], [0.0, 6.387, 0.903], [0.0, 1.278, 0.903], [0.0, 3.832, 0.903], [2.555, 6.387, 0.903], [2.555, 1.278, 0.903], [2.555, 3.832, 0.903], [1.278, 3.832, 1.807], [1.278, 6.387, 1.807], [1.278, 1.278, 1.807], [3.832, 3.832, 1.807], [3.832, 6.387, 1.807], [3.832, 1.278, 1.807], [1.278, 5.11, 2.71], [1.278, 7.665, 2.71], [1.278, 2.555, 2.71], [3.832, 5.11, 2.71], [3.832, 7.665, 2.71], [3.832, 2.555, 2.71], [2.552, 2.559, 3.611], [2.558, 5.105, 3.611], [2.555, 0.002, 3.608], [0.002, 2.557, 3.622], [-0.002, 5.106, 3.622], [0.001, 0.003, 3.616], [2.555, 6.386, 4.502], [2.555, 1.281, 4.507], [2.553, 3.832, 4.517], [5.111, 6.386, 4.514], [5.109, 1.283, 4.524], [0.002, 3.83, 4.543], [3.828, 6.394, 5.404], [3.821, 1.275, 5.419], [1.282, 6.388, 5.406], [1.289, 1.269, 5.412], [3.805, 3.831, 5.437], [1.305, 3.839, 5.44], [3.818, 0.015, 6.3], [1.287, 7.641, 6.299], [3.794, 5.111, 6.311], [1.321, 2.559, 6.317], [3.812, 2.539, 6.361], [1.292, 5.132, 6.348], [5.108, 7.663, 7.205], [2.553, 2.39, 7.242], [2.556, 5.334, 7.22], [2.554, 7.608, 7.201], [0.042, 2.552, 7.219], [5.071, 5.116, 7.212], [4.937, 6.39, 8.015], [0.18, 1.271, 8.011], [5.11, 3.837, 8.036], [2.083, 1.237, 9.284], [3.018, 6.433, 9.274], [1.297, 3.847, 9.643], [3.801, 3.814, 9.633], [4.628, 1.289, 9.856], [0.479, 6.376, 9.855], [0.419, 2.562, 11.936], [2.148, 5.101, 11.96], [4.679, 5.097, 11.948], [2.951, 2.559, 11.963], [1.286, 0.01, 12.002], [3.811, 7.65, 11.982], [1.263, 3.84, 14.258], [3.837, 3.835, 14.256], [2.981, 6.388, 14.271], [2.114, 1.284, 14.248], [0.42, 6.394, 14.268], [4.667, 1.28, 14.28], [2.118, 5.112, 16.544], [4.678, 5.112, 16.579], [3.81, 7.658, 16.573], [2.968, 2.549, 16.565], [1.255, 7.663, 16.593], [0.417, 2.54, 16.565]]}}], "run_times": ["structure search with the learned potential PET-MAD, 2 runs (144 to 205 atoms): 633 to 725 s each on 16 vCPUs (Intel Xeon).", "r²SCAN relaxation in our DFT code, 2 runs (144 to 205 atoms): 196 to 297 s each on 16 vCPUs (AMD EPYC).", "r²SCAN single point in our DFT code (205 atoms): 909 s on 16 vCPUs (Intel Xeon).", "r²SCAN single point in our DFT code (144 atoms): 110 s on 16 vCPUs (AMD EPYC)."]}